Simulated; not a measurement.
{"film": "amorphous MgSiO₃", "guest": "Na", "method": "Plane-wave PAW DFT in our DFT code, at Γ, in fixed periodic cells with one added atom of the guest. Many starts were proposed by a learned potential, and r²SCAN found every structure here, with a cutoff of 330 eV, coarse grids and a held total spin. Energies are single points at those structures, with a free spin and the program's search for lower electronic states, in r²SCAN, r²SCAN+rVV10 and PBEsol at 570 eV, and in HSE06 and DD-PBE0 at 510 eV. (The cutoffs are smooth, and the program's warnings quote their upper ends, 10% higher.) Another method may prefer another site, spin or path than r²SCAN's. DD-PBE0 is PBE0 with 1/ε∞ of exact exchange, here 0.4. A full shell with a wide gap was tested for a magnetic state only in r²SCAN. There is no spin–orbit coupling, and no thermal or zero-point term. A cell's highest filled and lowest empty Kohn–Sham levels are given where they lie at the guest, shifted for its images, which can put them outside the gap.", "cells": "The film is modelled by 5 periodic cells, with no surface, which were chosen from 8 for a low energy and a wide gap. They were quenched from the melt, with springs to keep hot anions from pairing: 5 by the learned potential NEP89, under 1 GPa, at a median of about 9 K/ps. The learned potential PET-MAD-S 1.6 then annealed each briefly and kept whichever of 210 or more local disturbances lowered it, and r²SCAN+rVV10 relaxed it to zero stress. This record uses 2 of them.", "check_against_measurements": "We found no measured energy of solution or charge level to check these against. Ten ions' bonds in silica, two silicate glasses and As₂Se₃ were a mean of 3.7% from those in X-ray absorption, and mostly too long, which missed our mark of 3%. The measured ions have compensating charges nearby, which these lack, and six are in a glass of another composition.", "known_errors": "Cells scatter by a median 0.14 eV, and in 10 trials another seed's first search moved the stablest energy by a mean of 0.15 eV (each about 6% of a typical one), and at worst by 0.65 eV. In cells four times as large, 9 energies at charge +1 moved by a mean of 0.02 eV (about 1%), 16 at +2 by 0.10 eV (2%), and 10 at higher charges by 0.25 eV (5%), and at worst by 0.53 eV. About a tenth of charged sites have a potential that is centred away from the guest, and can be further off. VASP's r²SCAN, at the same structures, differed from 21 energies of solution by a mean of 0.04 eV (1.5%). A search twice as hard found a site over 0.1 eV lower for 16 of 81 charges, and ended that much higher for 3. Real films have rarer and deeper sites, and other defects, than a few small cells do, and their density may differ.", "film_alone": {"atoms_in_a_cell": {"Mg": 22, "O": 66, "Si": 22}, "density_g_per_cm3": 2.81, "r²SCAN_permittivity_at_Γ_as_a_median_of_three_cells": {"static": 7.14, "optical": 2.53}, "gap_at_Γ_eV": {"r²SCAN": 4.49, "r²SCAN+rVV10": 4.39, "PBEsol": 3.8, "HSE06": 5.57, "DD-PBE0": 7.84}}, "definitions": "An energy of solution is that of moving one atom from its own crystal (bcc Na, relaxed in each semilocal method on a dense mesh), or from the vacuum, to the lowest site found in a cell. Any electrons go to or from the middle of that method's gap. A real contact sets another Fermi level, and each eV higher adds the charge × 1 eV, so a negative energy needn't mean that the metal dissolves. A charge is the whole cell's, and needn't be the guest's oxidation state. Its images are corrected by Kumagai and Oba's scheme. Charges from 0 to +1 were tried. A learned potential relaxed over 100 starts in a cell, in its voids and its bonds, and at each charge r²SCAN relaxed the lowest few and some others. The guest replaces no atom, so a slow reaction with the film could end lower. A charge has values only if r²SCAN leaves no loose electron, hole or spin in the film in at least half of the cells, though the film's own bonds may take up or give a pair of electrons. A level under 0 or over the gap lies in a band. Two of the film's atoms count as bonded up to 0.33 Å over their covalent radii's sum, unless both are Si, Ge, B or P and they share two or more N, O or C neighbours. A bond is listed as broken or made only if their distance also changes by over 0.5 Å, and a metal's contacts with metals, Si or Ge aren't listed.", "stablest_charge_at_mid-gap": {"r²SCAN": "+1", "r²SCAN+rVV10": "+1", "PBEsol": "+1", "HSE06": "+1", "DD-PBE0": "+1"}, "its_mean_energy_of_solution_eV": {"from_its_crystal": {"r²SCAN": -2.31, "r²SCAN+rVV10": -2.46, "PBEsol": -2.21}, "from_the_free_atom": {"r²SCAN": -3.39, "r²SCAN+rVV10": -3.59, "PBEsol": -3.37, "HSE06": -3.45, "DD-PBE0": -3.72}}, "references'_moments_μB": {"the_free_atom": 1.0}, "methods_agree_on": {"the_sign_from_its_crystal": true, "the_sign_from_the_free_atom": true}, "by_charge": {"+1": {"mean_from_its_crystal_eV": {"r²SCAN": -2.31, "r²SCAN+rVV10": -2.46, "PBEsol": -2.21}, "mean_from_the_free_atom_eV": {"r²SCAN": -3.39, "r²SCAN+rVV10": -3.59, "PBEsol": -3.37, "HSE06": -3.45, "DD-PBE0": -3.72}, "r²SCAN_lowest_sites": {"cell 1": {"from_its_crystal_eV": -2.16, "charge_correction_in_that_eV": 0.24, "film's_bonds_changed": {"broken": {"Mg–O": 1}, "made": {"Mg–O": 1}}, "neighbours_Å": "O 2.32, O 2.33, O 2.48, O 2.67, O 2.69", "guest's_Bader_charge_e": 0.9, "cell's_moment_μB": 0, "highest_filled_level": {"over_the_film's_valence_edge_eV": -0.56, "share_on_the_guest": 0.0}, "atoms_within_3.6_Å_of_the_guest_xyz": "O 2.12 0.94 -0.12; O 1.03 -2.08 0.23; O -1.17 -0.10 -2.19; O -1.12 0.72 2.32; O 1.29 -0.20 2.36; Mg 0.50 -2.00 2.02; O 0.43 2.91 0.55; O -1.55 -2.02 1.65; Si 1.98 2.41 0.55; Si 0.19 0.50 3.28; Mg -2.72 -0.54 2.06; Mg 0.47 -0.17 -3.48"}, "cell 2": {"from_its_crystal_eV": -2.47, "charge_correction_in_that_eV": 0.14, "film's_bonds_changed": {"broken": {"Mg–O": 9}, "made": {"Mg–O": 9}}, "neighbours_Å": "O 2.18, O 2.35, O 2.35, O 2.42, O 2.52, O 2.90", "guest's_Bader_charge_e": 0.89, "cell's_moment_μB": 0, "highest_filled_level": {"over_the_film's_valence_edge_eV": -0.38, "share_on_the_guest": 0.01}, "atoms_within_3.6_Å_of_the_guest_xyz": "O -2.09 -0.01 0.65; O 0.76 -0.17 2.22; O 0.83 -1.63 -1.48; O -0.28 2.33 0.61; O 0.67 1.62 -1.80; O 2.17 -1.79 0.69; Si -0.02 2.80 -0.90; Si 1.29 -2.71 -0.34; O 2.86 1.17 -0.57; Mg -2.20 1.79 1.46; O -0.01 -3.15 0.57; Si 2.00 -1.26 2.23; Si 2.28 1.38 -2.11; Si -3.06 -1.22 0.99; Si 1.30 -1.33 -3.03; Si -0.02 0.44 3.54"}}}}, "charges_with_no_value": {"0": "In r²SCAN an electron lies in the film, away from the guest, in most or all of the cells."}, "doubts": ["Some of these results are doubtful; see the notes after them."], "notes_on_the_results": {"doubts": ["At charge +1 in cell 2, the film ends 0.36 eV lower in r²SCAN once the guest is taken out again, and that gain isn't counted."]}, "run_times": ["the guest's starting places, by geometry alone, 2 runs: 11 to 12 s each on 4 vCPUs (AMD EPYC).", "relaxations with a learned potential, and not DFT, 8 runs (111 atoms): 7 to 37 s each on one shared H100.", "relaxations at each charge, in r²SCAN at the searches' cutoff, in our DFT code, 2 runs (111 atoms): 265 to 319 s each on 8 vCPUs (AMD EPYC).", "single points in r²SCAN, then r²SCAN+rVV10, then PBEsol, with the search for lower states, in our DFT code, 4 runs (110 to 111 atoms): 44 to 108 s each on 8 vCPUs (AMD EPYC).", "single points in HSE06, then DD-PBE0, with the search for lower states, in our DFT code, 4 runs (110 to 111 atoms): 12 to 22 s each on one H200.", "relaxations of the film with the guest taken out, in r²SCAN at the searches' cutoff, in our DFT code, 2 runs (110 atoms): 53 to 73 s each on 4 vCPUs (AMD EPYC).", "single points in r²SCAN, with the search for lower states, in our DFT code, 2 runs (110 atoms): 51 to 62 s each on 8 vCPUs (AMD EPYC).", "relaxations at each charge, in r²SCAN at the searches' cutoff, in our DFT code: 3 s on 4 vCPUs (AMD EPYC).", "the free atom in r²SCAN, in our DFT code (1 atoms): 24 s on 8 vCPUs (AMD EPYC).", "the free atom in r²SCAN+rVV10, in our DFT code (1 atoms): 30 s on 8 vCPUs (AMD EPYC).", "the free atom in PBEsol, in our DFT code (1 atoms): 10 s on 8 vCPUs (AMD EPYC).", "the free atom in HSE06, in our DFT code (1 atoms): 23 s on 8 vCPUs (AMD EPYC).", "the free atom in DD-PBE0, in our DFT code (1 atoms): 48 s on 8 vCPUs (AMD EPYC).", "the guest's own crystal, relaxed in r²SCAN, in our DFT code (1 atoms): 10 s on 8 vCPUs (AMD EPYC).", "the guest's own crystal, relaxed in r²SCAN+rVV10, in our DFT code (1 atoms): 10 s on 8 vCPUs (AMD EPYC).", "the guest's own crystal, relaxed in PBEsol, in our DFT code (1 atoms): 8 s on 8 vCPUs (AMD EPYC)."]}